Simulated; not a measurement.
{"formula": "CsBiF6", "space_group": "R-3", "property": "point defect", "of": {"defect": "interstitial H"}, "method": {"name": "r²SCAN supercell at one k-point, searched from several starting structures in PBEsol, corrected for its size, and set against HSE06's band edges", "program": "VASP 6.6.1, with our DFT code for the band edges and the permittivity, and pydefect 0.10.1 for the correction"}, "notes": ["Charges from +1 to −1 were calculated, in a supercell of 48 atoms whose images lie 9.6 Å apart. There, at one mean-value k-point, away from Γ, VASP relaxed twelve defect structures with PBEsol, and then, with r²SCAN, the best at each charge that the defect held. A relaxation stops, often at its first step in the second functional, once it is predicted to gain under 4 meV more in the first or 8 meV in the second, and that gain is counted. One that runs out of steps may have up to 50 meV left. The size correction (after Kumagai and Oba) uses a static permittivity of 5.0 to 5.3 by axis.", "The remaining notes are on the crystal's structure and ground state.", "The gap of a halide in r²SCAN is typically 25 to 35% too narrow, by our tests."], "caution": "Some of these results are doubtful; see the notes after them.", "structure": {"cell": {"a": 7.975, "c": 8.173}, "sites": [["Cs", "3a", 0, 0, 0], ["Bi", "3b", 0, 0, 0.5], ["F", "18f", 0.0503, 0.2229, 0.6456]], "relaxed_in": "r²SCAN", "starting_structure": "a measured one from the Crystallography Open Database"}, "values": {"host_band_gap_eV": 5.4, "stable_charges": [1, 0, -1], "transition_levels": [{"charges": "+1/0", "above_valence_band_eV": 3.58, "below_conduction_band_eV": 1.81}, {"charges": "0/-1", "above_valence_band_eV": 4.66, "below_conduction_band_eV": 0.74}], "formation_energy_with_fermi_level_at_valence_band_top_eV": {"+1": -2.32, "0": 1.26, "-1": 5.92}, "formation_energy_with_fermi_level_in_mid_gap_eV": 0.38, "growth_for_these_energies": {"favours_the_defect": "most", "chemical_potentials_from_elements_at_0_K_eV": {"H": -2.19}, "in_equilibrium_with": ["solid CsBi₃F₁₀ from Alexandria", "solid CsH₃F₄ (structure by analogy)"]}, "unpaired_electrons": {"+1": 0, "0": 1, "-1": null}, "capture_of_a_carrier": {"charge_before": 0, "captures": "hole", "zero_phonon_line_eV": 3.58, "relaxation_energy_eV": 1.36, "mean_phonon_energy_meV": 62, "huang_rhys_factor": null, "classical_barrier_to_nonradiative_capture_eV": 0.9, "emission_peak_if_radiative_eV": 2.22, "emission_width_at_300_K_eV": 0.75}}, "ground_state": {"method": "r²SCAN", "program": "our DFT code", "energy_above_hull_meV_per_atom": 0, "magnetic_order": "none"}, "notes_on_the_results": {"notes": ["Aligned by the mean electrostatic potential, HSE06's valence-band top lies 1.10 eV below r²SCAN's, and its conduction-band bottom 0.41 eV above r²SCAN's, whose gap is 3.89 eV with the supercell's settings. These values leave out spin–orbit coupling, which widens the ground state's gap by 0.02 eV. Unless it is said below, a deep level stays put while those edges move, so its depth changes by that edge's shift.", "At a charge of +1, it has 2 F at 1.13 to 1.17 Å. At a charge of 0, with one unpaired electron and 97% of the atoms' spin on five F and one Bi, it has 1 F at 0.99 Å. At a charge of −1, it has 2 F at 1.13 to 1.17 Å, and 2 F atoms have moved 0.6 to 0.8 Å towards it.", "From H₂ gas at 1000 K and 1 bar, whatever else that would form, H⁺ costs −3.80 eV with the Fermi level at the valence-band top.", "At a charge of 0 the defect can capture a hole from the valence-band top, which frees 3.58 eV. The atoms then move, by 5.9 amu^½ Å in mass-weighted distance, and give 1.36 eV to phonons, so the emission peaks at 2.22 eV. Of that relaxation, 0.41 eV is the correction for the cell's size, mostly for the ions' polarisation beyond it. The motion and its forces are only those within the cell. By the forces that set off that motion, the phonons' mean energy is 62 meV, and so the Huang–Rhys factor is 22. That makes the band 0.69 eV wide at half its height in the cold, and 0.75 eV at 300 K. The two states' parabolas cross 0.90 eV up, which is the classical barrier to capture without light. Any error in HSE06's gap passes into these energies. Stiff modes rule the phonons' mean energy, and far softer ones the atoms' motion, so that Huang–Rhys factor can't be trusted. The hole is taken from its band's edge, though by this method it first traps itself in this crystal, by 1.51 eV, which would lower the zero-phonon line by as much. In our tests in GaN, this method's emission peaks were 0.15 to 0.9 eV too low.", "At a charge of +1 at least one starting structure didn't settle, or rearranged the whole cell, and is left out. The spin isn't settled, since with two unpaired electrons the charge of −1 lies only about 0.09 eV higher than with none.", "H is bonded at −1 as it is at +1, so it isn't a hydride there, and the two electrons are on the host.", "F₂ and H₂ are taken as no richer than at 1000 K and 1 bar, and all else is at 0 K. Steam and hydrogen's other gaseous compounds are counted only as solids at 0 K, so in a crystal that hydrogen reduces easily the true formation energy is higher. With the Fermi level less than 2.32 eV above the valence-band top its energy is below zero, so it would form until it had pushed the Fermi level back.", "By this method, the last electron at a charge of −1 is bound hardly more deeply, if at all, than one that traps itself in the perfect crystal, which gains 1.08 eV with its self-interaction avoided. So it may belong or pass to the host, and that charge may not be stable. Each charge's spin was chosen at a k-point that splits degenerate levels, and in PBEsol unless another came close there, so a higher one may be the true one. Only its likeliest places were calculated, so a lower one may have been missed. Only the nearest neighbours are listed, so longer bonds may be left out. In such a compound of Bi, HSE06's gap may be too wide as well as too narrow, and the levels' depths err with it. The edges' error also passes into the formation energies of charged states, and of those with a shallow or localised carrier."], "on_the_method": {"known_error": "This sort of defect wasn't checked systematically, but donors' levels deeper than 0.1 eV were 0.4 eV from measured ones on average, and anion vacancies' 0.6 eV; formation energies were 0.5 eV off for Schottky and Frenkel pairs, nearly all in halides, and a like calculation of neutral oxygen vacancies was 0.8 eV off."}}, "run_times": {"this_property": ["Our DFT code, r²SCAN single point (8 atoms, 81 k-points): 3 s on 4 vCPUs (AMD EPYC 9R45).", "Our DFT code, HSE06 single point with band energies (8 atoms, 54 k-points, bands at 1 k-point): 17 s on 16 vCPUs (Intel Xeon).", "Our DFT code, r²SCAN single point with band energies (8 atoms, 128 k-points, bands at 4 k-points): 7 s on 4 vCPUs (Intel Xeon).", "Our DFT code, r²SCAN DFPT Γ-point phonons, permittivity and Born charges with their ground state (8 atoms, 81 k-points, further k-points of its own for the field's response): 14 s on 16 vCPUs (AMD EPYC).", "pydefect, finite-size charge corrections, 15 runs: 2 to 3 s each on 4 vCPUs, summing to 41 s.", "Its runs, timed or not, include those on the perfect crystal, and any on an element, but not those behind its hull of competing phases."]}}